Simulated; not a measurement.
{"formula": "CaMgVO4F", "space_group": "C2/c", "property": "lattice thermal conductivity", "of": {"temperature_K": 300}, "method": {"name": "the phonons' Boltzmann equation by relaxation times, with three-phonon and isotope scattering, and wave-like tunnelling between branches, on forces from r²SCAN", "program": "The DFT code and phono3py 4.13, with our own scripts for the force constants", "known_error": "In our tests near 300 K, some in PBEsol, crystals that were too anharmonic for this method or had imaginary modes came out at 0.3 to 4 times the measured value."}, "notes": ["The crystal is taken as perfectly ordered, and any mixing of its elements on one kind of site, as in a solid solution, would usually lower the conductivity, and greatly if their masses differ widely.", "An element's sites are numbered in the order in which the structure lists them.", "Wavevectors q are in the reciprocal axes of the conventional cell.", "The remaining notes are on the crystal's structure and ground state.", "In our tests on thirteen oxides of pentavalent V, the gap in r²SCAN was from 13% narrower than the measured one to 30% wider, and more often wider."], "caution": "Some of these results are doubtful; see the notes after them.", "structure": {"cell": {"a": 6.757, "b": 8.973, "c": 7.105, "beta": 113.65}, "sites": [["Ca", "4e", 0, 0.331, 0.25], ["Mg", "4a", 0, 0, 0], ["V", "4e", 0, 0.6793, 0.25], ["O", "8f", 0.115, 0.2136, 0.6196], ["O", "8f", 0.1809, 0.4389, 0.9194], ["F", "4e", 0, 0.0807, 0.25]], "relaxed_in": "r²SCAN", "starting_structure": "a calculated one from the Open Quantum Materials Database"}, "values": {"conductivity_W_per_m_K": null}, "ground_state": {"method": "r²SCAN", "program": "dft", "energy_above_hull_meV_per_atom": 0, "magnetic_order": "none"}, "notes_on_the_results": {"notes": ["The conductivity isn't settled, since the fitted force constants give imaginary phonons, among them a long sound wave of 8i cm⁻¹ at q = (0, 1/6, 0) (in the Brillouin zone of C2/c), moving the atoms mostly along c, with 31% of its kinetic energy on O (16% on O2 and 15% on O1), 29% on Ca, 21% on V and 10% on Mg, which may be the fit's error or a real instability.", "With the imaginary modes simply left out, phono3py gives 2.5 W/(m K) at 300 K, as a mean over directions, with principal values from 2.3 to 2.9. That is by relaxation times and tunnelling, and without four-phonon scattering. It may be far off, and counts as no value. In our test in DFT, five real crystals with modes of up to 110i cm⁻¹ came out at 0.3 to 1.9 times their measured conductivities.", "A separate calculation of its harmonic spectrum, by frozen waves, found no imaginary mode at its own wavevectors."]}, "run_times": {"this_property": ["Drawing of randomly displaced supercells: 2 s on 4 vCPUs (Intel Xeon).", "r²SCAN single point, 72 runs: from 7 s (64 atoms, 6 k-points) to 17 s (80 atoms, 9 k-points) on 16 vCPUs, summing to 13 min.", "r²SCAN single point, 18 runs: from 12 s (48 atoms, 6 k-points) to 22 s (48 atoms, 2×2×2 k-mesh) on 4 vCPUs (AMD EPYC), summing to 5.5 min.", "r²SCAN DFPT permittivity and Born charges with their ground state (16 atoms, 48 k-points, further k-points of its own for the field's response): 12 s on 16 vCPUs (AMD EPYC).", "phono3py, harmonic phonons, after a fit of force constants to given forces (16 atoms, 490 q-points): 2.1 min on 16 vCPUs (Intel Xeon).", "phono3py, phonon Boltzmann transport by relaxation times with three-phonon scattering, after a fit of force constants to given forces (16 atoms, 490 q-points): 4.5 min on 16 vCPUs (Intel Xeon).", "Together these used 5.7 vCPU-hours."]}}